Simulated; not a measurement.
{"formula": "Hf5CrRu4", "space_group": "Pmma", "property": "relaxed structure and formation energy", "method": {"name": "r²SCAN", "program": "dft", "known_error": "On magnetic metals in our tests, it missed measured formation enthalpies by 0.08 eV per atom and volumes by 2% on average. Its competing phases and elements may have used any of our builds. Put on one zero, their energies agreed within 0.13 meV per atom in nine of ten, but about one magnetic run in fifty ended in another state."}, "notes": ["A learned potential took the relaxation's first steps, and DFT finished it. No distortion of lower symmetry was looked for, except any that an order of spins or orbitals brings, so the crystal may be unstable against one.", "The values with spin–orbit coupling rest on a further run, with no atom moved and the spins started along c. All the others leave it out.", "The hull is built from a list of measured and predicted phases of these elements, in the same method. Most of those were relaxed by a learned potential and then loosely by DFT, which in a few left the potential's cell as it was.", "In our tests the cohesive energies of 22 transition metals missed by 0.4 eV per atom on average, and a compound carries its elements' errors in proportion.", "The states at the Fermi level are averaged over about 0.1 eV.", "A label such as Hf1 counts that element's sites, in the structure's order.", "Our list of phases has no other structure of this formula, so none was compared.", "r²SCAN puts the magnetic metals Cr, Fe and Co too low in energy beside many of their compounds, so one that has been made can seem unstable, most of all where that element is among its competing phases. In our tests, the formation energies of CoSb, Co₂P, Zr₂Co, HfCo₂, FeGe, FeSi and Cr₃Si lay about 0.1 to 0.2 eV per atom above measured ones, but those of Pt's alloys with Cr or Fe (CrPt₃, FePt, FePt₃ and Fe₃Pt) lay about as far below.", "r²SCAN can give a metal moments that are too large, or that the real one lacks, and can choose the wrong order."], "structure": {"cell": {"a": 4.561, "b": 16.211, "c": 4.578}, "sites": [["Hf", "2e", 0.25, 0, 0.25], ["Hf", "4k", 0.25, 0.1997, 0.2496], ["Hf", "4k", 0.25, 0.3984, 0.2497], ["Cr", "2f", 0.25, 0.5, 0.7269], ["Ru", "4k", 0.25, 0.0996, 0.7498], ["Ru", "4k", 0.25, 0.2984, 0.7487]], "relaxed_in": "r²SCAN", "before_relaxation": {"source": "a calculated one from the Alexandria database", "space_group": "P4/mmm", "cell": {"a": 3.234, "c": 16.279}, "sites": [["Hf", "1a", 0, 0, 0], ["Hf", "2g", 0, 0, 0.2009], ["Hf", "2g", 0, 0, 0.4008], ["Cr", "1d", 0.5, 0.5, 0.5], ["Ru", "2h", 0.5, 0.5, 0.0997], ["Ru", "2h", 0.5, 0.5, 0.2986]]}}, "values": {"formation_energy_eV_per_atom": -0.663, "energy_above_hull_meV_per_atom": 28, "cohesive_energy_eV_per_atom": 6.71, "band_gap_eV": 0.0, "states_at_fermi_level_per_eV_per_atom": 0.27, "unenhanced_sommerfeld_coefficient_mJ_per_K2_per_mol_of_atoms": 0.64, "density_g_per_cm3": 13.23, "volume_Å3_per_atom": 16.93, "magnetic_order": "antiferromagnetic", "kind_of_order_is_decided_in_this_method": true, "net_moment_μB_per_formula_unit": 0.0, "formation_energy_with_spin_orbit_eV_per_atom": -0.673, "band_gap_with_spin_orbit_eV": 0.0, "states_at_fermi_level_with_spin_orbit_per_eV_per_atom": 0.27, "dimensions_of_bonding": 3, "is_polar": false, "nearest_neighbours_Å": {"Hf–Cr": 2.74, "Hf–Ru": 2.79}, "neighbours": {"Hf1": "8 Ru (4 at 2.79 and 4 at 2.80 Å) and 6 Hf (4 at 3.23 and 2 at 3.24 Å)", "Hf2": "8 Ru (3 at 2.79, 3 at 2.80 and 2 at 2.81 Å) and 6 Hf (1 at 3.22, 4 at 3.23 and 1 at 3.24 Å)", "Hf3": "4 Cr (1 at 2.74, 2 at 2.82 and 1 at 2.91 Å), 4 Ru (3 at 2.80 and 1 at 2.81 Å) and 6 Hf (1 at 3.22, 4 at 3.23 and 1 at 3.30 Å)", "Cr": "8 Hf (2 at 2.74, 4 at 2.82 and 2 at 2.91 Å), 2 Cr at 3.08 Å and 2 Ru at 3.27 Å", "Ru1": "8 Hf (2 at 2.79, 4 at 2.80 and 2 at 2.81 Å) and 6 Ru (1 at 3.22 and 5 at 3.23 Å)", "Ru2": "8 Hf (3 at 2.79, 4 at 2.80 and 1 at 2.81 Å), 5 Ru (3 at 3.22 and 2 at 3.24 Å) and 1 Cr at 3.27 Å"}, "lowest_mixture_of_other_formulas": [{"formula": "HfRu", "space_group": "Pm-3m", "share_of_atoms": 0.8, "formation_energy_eV_per_atom": -0.864, "structure_is_from": "the Materials Project"}, {"formula": "Cr", "share_of_atoms": 0.1}, {"formula": "Hf", "share_of_atoms": 0.1}], "energy_above_that_mixture_meV_per_atom": 28}, "notes_on_the_results": {"notes": ["The crystal's relaxation began in space group P4/mmm with 10 atoms in the primitive cell, and didn't keep that symmetry.", "The formation energy is relative to hcp Hf, antiferromagnetic bcc Cr and hcp Ru.", "Against the structure on which the magnetic orders were first compared, the lowest one's relaxation shifts atoms by up to 0.11 Å."]}, "run_times": {"relaxation_and_ground_state": ["The learned potential PET-OMat, first guess at the structure, which DFT may not use (10 atoms): 9 s on 4 vCPUs (Intel Xeon).", "r²SCAN single point, 5 runs (10 atoms): from 16 s (50 k-points, spin-polarised) to 79 s (484 k-points, spin-polarised) on 4 vCPUs (Intel Xeon), summing to 3.1 min.", "r²SCAN single point, 15 runs (spin-polarised): from 14 s (20 atoms, 128 k-points, light settings) to 2.2 min (20 atoms, 256 k-points) on 16 vCPUs, summing to 12 min.", "r²SCAN relaxation, 7 runs (spin-polarised): from 22 s (10 atoms, 256 k-points, 5 steps) to 5.8 min (40 atoms, 128 k-points, 5 steps) on 16 vCPUs, summing to 14 min.", "r²SCAN single point with band energies (40 atoms, 128 k-points, bands at 96 k-points, spin-polarised): 3.4 min on 16 vCPUs (AMD EPYC).", "r²SCAN single point with density of states (40 atoms, 32 k-points, 256-point k-mesh for the density of states, spin-polarised): 78 s on 16 vCPUs (AMD EPYC).", "r²SCAN+SOC single point with density of states (40 atoms, 32 k-points, 256-point k-mesh for the density of states): 8.8 min on 16 vCPUs (AMD EPYC).", "Together these used 11 vCPU-hours."]}}